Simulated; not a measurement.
{"formula": "Ca2HfRh5Si2", "space_group": "P4/mbm", "property": "optical response and colour of a metal", "method": {"name": "r²SCAN", "program": "dft", "known_error": "In our tests on 21 metals, its reflectance near 633 nm missed the measured one by 4 percentage points in the median, but by 19 to 28 in copper, TiN and AuAl₂, and in an earlier test by 38 in VN."}, "notes": ["The spectrum is that of independent particles, without local fields or spin–orbit coupling. The free electrons' damping isn't calculated, but taken as 0.1 eV. The transitions between bands are smeared by 0.1 eV, and their lifetimes, which would smooth peaks and dips, are left out.", "A reflectance is a flat surface's at normal incidence, and the colour is that of its mirror reflection in daylight. They and ε are means over polarisations. The film is free-standing and has that mean ε, and the sunlight is AM1.5G. The sphere is far smaller than the wavelength, and a value for a range is a mean over photon energy.", "The lowest plasmon is taken as the first energy at which ε₁ rises through zero with an ε₂ under 2, or under 5 if that zero is sharp. The strongest peak of energy loss can lie far higher. Over 8 eV ε₁ often grazes zero, so the plasmon can be many eV wide, and another zero could have counted. Its energy hasn't been tested against measurement."], "structure": {"cell": {"a": 9.996, "c": 3.318}, "sites": [["Ca", "4g", 0.174, 0.674, 0], ["Hf", "2a", 0, 0, 0], ["Rh", "2c", 0, 0.5, 0.5], ["Rh", "8j", 0.069, 0.2146, 0.5], ["Si", "4g", 0.3765, 0.8765, 0]], "relaxed_in": "r²SCAN", "starting_structure": "a calculated one from the Alexandria database"}, "values": {"unscreened_plasma_energy_of_free_electrons_eV": 3.75, "least_unscreened_plasma_energy_over_polarisations_eV": 2.36, "polarisation_of_plasmon_and_onset": "along c", "lowest_plasmon_eV": 13.56, "interband_onset_eV": null, "reflectance_percent": {"450 nm": 38, "550 nm": 43, "633 nm": 49, "650 nm": 50}, "permittivity_at_633_nm": {"ε1": -0.46, "ε2": 13}, "interband_ε2": {"0.5 eV": 57, "0.75 eV": 39, "1 eV": 22, "1.25 eV": 19, "1.5 eV": 17, "2 eV": 13, "3 eV": 9.7, "5 eV": 10}, "plasmonic_quality_−ε1/ε2_at_633_nm": 0.03, "colour_CIELAB": {"L*": 72, "a*": 1, "b*": 6, "C*": 6}, "sunlight_absorbed_by_an_opaque_piece_percent": 46, "daylight_through_a_10_nm_film_percent": 36, "width_of_hyperbolic_range_eV": 0.0, "absorption_of_a_small_sphere_in_water_um2_per_um3": {"400 to 700 nm": 20, "700 to 1350 nm": 6.7}, "mean_interband_ε2_from_800_to_2500_nm": 29}, "ground_state": {"method": "r²SCAN", "program": "dft", "energy_above_hull_meV_per_atom": 30, "magnetic_order": "none"}, "notes_on_the_results": {"notes": ["The free electrons' plasma energy is 3.75 eV (2.4 across c and 5.6 along c). The plasmon is given for light polarised along c, where the crystal conducts best. That polarisation's ε₁ first rises through zero at 2.19 eV, but with an ε₂ of 9.5 that is too damped to count as a plasmon. The lowest zero that is sharp, or has little loss, is the plasmon at 13.56 eV.", "Up to 8 eV, the mean ε₂ of the transitions between bands has a local peak of 11 at 4.4 eV. For light polarised along c, the ε₂ of the transitions between bands is already over 1 at 0.3 eV, the lowest energy that is looked at, so no onset is given. A clear window, in which it stays under 1 just above the plasmon, is looked for only where the plasmon lies under 5 eV.", "At 633 nm, by axis, ε is 0.98 + 15i across c and −3.3 + 9.0i along c.", "The absorption of a small sphere of it in water has no strong, clear peak between 0.5 and 5 eV, but rises to 42 μm² per μm³ by 5 eV. The sphere's plasmon needs ε₁ near −3.5 and a small ε₂.", "From 0.99 eV to 2.18 eV, ε₁ is negative for one polarisation and positive for another, and that is the widest of several such stretches. But to count as hyperbolic it has to be larger in size than ε₂ in both, and no such range is 0.05 eV wide. Within that stretch it comes nearest at 1.84 eV, where ε is 1.4 + 16i across c and −5.6 + 9.8i along c."]}, "run_times": {"this_property": ["r²SCAN single point with independent-particle optics (20 atoms, 162 k-points, 324 bands, k·p interpolation between the k-points): 5.9 min on 4 vCPUs (Intel Xeon)."]}}